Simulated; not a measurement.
{"formula": "GaAl2As3", "space_group": "Cc", "property": "point defect", "of": {"defect": "Mg on Al's site", "site": ["Al", "4a", 0.4993, 0.0834, 0.4999]}, "method": {"name": "HSE06 supercell at one k-point, with the atoms held where r²SCAN left them after a search in PBEsol, and corrected for its size", "program": "VASP 6.6.1, with our DFT code for the band gap and the permittivities, and pydefect 0.10.1 for the correction", "known_error": "Only two deep acceptors' levels were checked, which were 0.06 and 0.13 eV deeper than measured."}, "notes": ["Only the nearest neighbours are listed, so longer bonds may be left out.", "A shallow level's depth isn't the hybrid's own, since the model takes its mass and permittivity from the study in r²SCAN.", "The remaining notes are on the crystal's structure and ground state.", "The gap in r²SCAN is typically 20 to 30% too narrow, by our tests."], "caution": "Some of these results are doubtful; see the notes after them.", "structure": {"cell": {"a": 6.948, "b": 12.043, "c": 6.948, "beta": 109.41}, "sites": [["Ga", "4a", 0, 0.0831, 0], ["Al", "4a", 0.0001, 0.2499, 0.4999], ["Al", "4a", 0.4993, 0.0834, 0.4999], ["As", "4a", 0.3745, 0.4166, 0.1248], ["As", "4a", 0.3749, 0.2501, 0.6251], ["As", "4a", 0.3752, 0.0834, 0.125]], "relaxed_in": "r²SCAN", "starting_structure": "a calculated one from the Alexandria database"}, "values": {"host_band_gap_eV": 2.08, "stable_charges": [0, -1], "transition_levels": [{"charges": "0/-1", "above_valence_band_eV": 0.05, "below_conduction_band_eV": 2.03, "kind": "shallow acceptor"}]}, "ground_state": {"method": "r²SCAN", "program": "our DFT code", "energy_above_hull_meV_per_atom": 3, "magnetic_order": "none"}, "notes_on_the_results": {"notes": ["Charges from +1 to −1 were calculated, in a supercell of 48 atoms whose images lie 10.6 Å apart. There, at one mean-value k-point, away from Γ, VASP relaxed nine defect structures with PBEsol, and then, with r²SCAN, the best at each charge that the defect held. A relaxation stops, often at its first step in the second functional, once it is predicted to gain under 4 meV more in the first or 8 meV in the second, and that gain is counted. One that runs out of steps may have up to 50 meV left. The size correction (after Kumagai and Oba) uses a static permittivity of 11.2. Of two sites it is on the one that is lowest at a charge of −1, by 0.00 eV in PBEsol. Its other charges were started only there, and on another site its levels may differ.", "VASP then ran HSE06 on two of the defect's structures and on the perfect cell, with the atoms held. Those are the states that were stable in r²SCAN or might become so, and the hybrid hasn't tested any other charge. The valence-band top is the perfect cell's highest level, moved by r²SCAN's step from its k-point to the true top, and the gap of 2.1 eV is HSE06's by our DFT code.", "As the Fermi level rises through the gap, the defect's charge goes from 0 to −1. (0/−1) is shallow: no deeper state of its hole was found, and a hydrogen-like model with a calculated band mass of 0.44 free-electron masses binds it by roughly 0.048 eV. No positive state was found to be stable in the gap.", "Counting from the valence-band top, the study from r²SCAN's energies, in the same gap, has (0/−1) shallow, about 0.048 eV from the valence-band top by a hydrogen-like model.", "At a charge of −1, it has 4 As at 2.54 Å, where Al had 4 As at 2.46 Å.", "In HSE06 some of the charge is in a band at a charge of 0, so that state is left out.", "These further numbers aren't settled. A state at a charge of 0 isn't counted, since some of the charge is in a band. If it is counted, then by HSE06's own states, at 0 and −1, (0/−1) lies 0.27 eV above the valence-band top. The energy of so spread a hole depends on the cell. At its one k-point, the perfect crystal's highest filled level lies 0.10 eV below the valence-band top, and the hole gains up to 0.12 eV by exchange with itself."]}, "run_times": {"this_property": ["Our DFT code, r²SCAN single point (12 atoms, 36 k-points): 12 s on 4 vCPUs (AMD EPYC).", "Our DFT code, HSE06 single point with band energies (12 atoms, 36 k-points, bands at 1 k-point): 69 s on 16 vCPUs (AMD EPYC).", "Our DFT code, r²SCAN single point with band energies (12 atoms, 80 k-points, bands at 4 k-points): 15 s on 4 vCPUs (AMD EPYC).", "Our DFT code, r²SCAN DFPT Γ-point phonons, permittivity and Born charges with their ground state (12 atoms, 4×4×4 k-mesh, 6×6×6 k-mesh for the density and further k-points of its own for the field's response): 83 s on 16 vCPUs (AMD EPYC).", "pydefect, finite-size charge corrections, 9 runs: 2 to 3 s each on 4 vCPUs, summing to 20 s.", "Its runs, timed or not, include those on the perfect crystal, and the semilocal search for the defect's structures."]}}